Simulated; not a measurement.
{"formula": "CuCr4VSe8", "space_group": "F-43m", "property": "electronic permittivity and Born charges", "method": {"name": "HSE06 perturbation theory, with the ions held, on the structure from r²SCAN, in its magnetic order", "program": "dft", "known_error": "In our tests of HSE06 on 15 magnetic insulators, beside four in which it gave no value or didn't finish, the electronic permittivity was typically 6% from the measured one, and no crystal's mean error was much over 10%, except in two compounds of Eu, whose values were 20 and 51% too high."}, "notes": ["The indices and the reflectance, at normal incidence, hold well below the gap and above the vibrations, and the polarisability is by Clausius and Mossotti's relation.", "Tensors have x along a and y in the plane of a and b, and a Born tensor is that of the atom at its site's listed position, with a row for each direction of the field. An element's sites are numbered in the structure's order.", "The structure's stability wasn't tested in HSE06.", "The remaining notes are on the crystal's structure and ground state.", "r²SCAN can choose the wrong magnetic order, or give one to a crystal that really has none."], "caution": "Some of these results are doubtful; see the notes after them.", "structure": {"cell": {"a": 10.51}, "sites": [["Cu", "4a", 0, 0, 0], ["Cr", "16e", 0.6281, 0.6281, 0.6281], ["V", "4c", 0.25, 0.25, 0.25], ["Se", "16e", 0.3837, 0.3837, 0.3837], ["Se", "16e", 0.8671, 0.8671, 0.8671]], "relaxed_in": "r²SCAN", "starting_structure": "a calculated one from the Open Quantum Materials Database"}, "values": {"electronic_permittivity": 12.4, "refractive_index": 3.52, "principal_refractive_indices": [3.523, 3.523, 3.523], "birefringence": 0.0, "reflectance_below_the_gap": 0.311, "electronic_polarisability_Å3_per_formula_unit": 54.9, "electronic_permittivity_tensor": [[12.4, 0, 0], [0, 12.4, 0], [0, 0, 12.4]], "born_charges_e": [{"site": "Cu", "mean": 0.68}, {"site": "Cr", "mean": 2.26, "tensor": [[2.26, 0.45, 0.45], [0.45, 2.26, 0.45], [0.45, 0.45, 2.26]]}, {"site": "V", "mean": 3.86}, {"site": "Se1", "mean": -2.33, "tensor": [[-2.33, -0.43, -0.43], [-0.43, -2.33, -0.43], [-0.43, -0.43, -2.33]]}, {"site": "Se2", "mean": -1.07, "tensor": [[-1.07, 0.13, 0.13], [0.13, -1.07, 0.13], [0.13, 0.13, -1.07]]}]}, "ground_state": {"method": "r²SCAN", "program": "dft", "energy_above_hull_meV_per_atom": 19, "magnetic_order": "ferromagnetic"}, "notes_on_the_results": {"notes": ["The DFT code puts the error of ε∞ from its k-points at 0.31, or 2.5% of its mean, which is within the 5% that we allow.", "Where the gap without exact exchange is narrow or closed, as it is here, HSE06's electronic permittivity can be far off.", "The remaining notes are on the crystal's structure and ground state.", "Without a U, the gap in r²SCAN of a compound with moments on an open d shell can be several times too narrow."]}, "run_times": {"this_property": ["HSE06 single point (14 atoms, 3×3×3 k-mesh, spin-polarised): 34 s on 16 vCPUs (Intel Xeon).", "HSE06 DFPT permittivity and Born charges with their ground state (14 atoms, 3×3×3 k-mesh, 6×6×6 k-mesh for the field's response in a reduced basis, 2×2×2 k-mesh for the exact exchange in that response, spin-polarised): 21 min on 32 vCPUs (Intel Xeon).", "Together these used 12 vCPU-hours."]}}